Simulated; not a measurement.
{"formula": "Zn7Ga3", "space_group": "C2/m", "property": "relaxed structure and formation energy", "method": {"name": "r²SCAN", "program": "dft", "known_error": "On alloys and other crystals with few anions or none in our tests, it missed measured formation enthalpies by 0.05 eV per atom and volumes by 1.5% on average. Its competing phases and elements may have used any of our builds. Put on one zero, their energies agreed within 0.13 meV per atom in nine of ten, but about one magnetic run in fifty ended in another state."}, "notes": ["A learned potential took the relaxation's first steps, and DFT finished it. No distortion of lower symmetry was looked for, except any that an order of spins or orbitals brings, so the crystal may be unstable against one.", "The hull is built from a list of measured and predicted phases of these elements, in the same method. Most of those were relaxed by a learned potential and then loosely by DFT, which in a few left the potential's cell as it was.", "The states at the Fermi level are averaged over about 0.1 eV.", "A label such as Zn1 counts that element's sites, in the structure's order.", "The formation energy is relative to hcp Zn and α-Ga.", "Our list of phases has no other structure of this formula, so none was compared."], "structure": {"cell": {"a": 16.848, "b": 3.788, "c": 4.978, "beta": 98.65}, "sites": [["Zn", "2a", 0, 0, 0], ["Zn", "4i", 0.2016, 0, 0.6021], ["Zn", "4i", 0.4003, 0, 0.6978], ["Zn", "4i", 0.404, 0, 0.202], ["Ga", "2c", 0, 0, 0.5], ["Ga", "4i", 0.191, 0, 0.0953]], "relaxed_in": "r²SCAN", "before_relaxation": {"source": "a calculated one from the Alexandria database", "space_group": "C2/m", "cell": {"a": 16.564, "b": 3.866, "c": 5.154, "beta": 99.17}, "sites": [["Zn", "2a", 0, 0, 0], ["Zn", "4i", 0.1986, 0, 0.5987], ["Zn", "4i", 0.4006, 0, 0.6999], ["Zn", "4i", 0.4018, 0, 0.2017], ["Ga", "2c", 0, 0, 0.5], ["Ga", "4i", 0.1966, 0, 0.0989]]}}, "values": {"formation_energy_eV_per_atom": 0.057, "energy_above_hull_meV_per_atom": 57, "cohesive_energy_eV_per_atom": 1.82, "band_gap_eV": 0.0, "states_at_fermi_level_per_eV_per_atom": 0.22, "unenhanced_sommerfeld_coefficient_mJ_per_K2_per_mol_of_atoms": 0.53, "density_g_per_cm3": 7.05, "volume_Å3_per_atom": 15.7, "magnetic_order": "none", "dimensions_of_bonding": 3, "is_polar": false, "nearest_neighbours_Å": {"Zn–Zn": 2.48, "Zn–Ga": 2.49}, "neighbours": {"Zn1": "4 Ga (2 at 2.49 and 2 at 3.18 Å) and 8 Zn (4 at 2.78 and 4 at 2.81 Å) [distorted cuboctahedron]", "Zn2": "4 Ga (1 at 2.49, 1 at 2.50 and 2 at 2.88 Å) and 6 Zn (2 at 2.79, 2 at 2.83 and 2 at 2.87 Å)", "Zn3": "6 Zn (2 at 2.48 to 2.50 and 4 at 2.81 to 2.83 Å) and 4 Ga (2 at 2.74 and 2 at 2.81 Å)", "Zn4": "6 Zn at 2.48 to 2.87 Å and 4 Ga (2 at 2.76 and 2 at 2.77 Å)", "Ga1": "10 Zn (2 at 2.49, 4 at 2.77 and 4 at 2.81 Å)", "Ga2": "9 Zn at 2.49 to 3.18 Å and 2 Ga at 3.00 Å"}, "lowest_mixture_of_other_formulas": [{"formula": "Zn", "share_of_atoms": 0.7}, {"formula": "Ga", "share_of_atoms": 0.3}], "energy_above_that_mixture_meV_per_atom": 57}, "notes_on_the_results": {"notes": ["The relaxed crystal is itself among the listed phases, one from Alexandria.", "No lower state came from starting with parallel spins."]}, "run_times": {"relaxation_and_ground_state": ["The learned potential PET-MAD, first guess at the structure, which DFT may not use (10 atoms): 18 s on 4 vCPUs (AMD EPYC).", "r²SCAN single point, 2 runs (10 atoms): 10 s (216 k-points, light settings) and 13 s (64 k-points, spin-polarised) on 4 vCPUs (AMD EPYC).", "r²SCAN single point, 3 runs (10 atoms): from 5 s (216 k-points, spin-polarised, light settings) to 11 s (588 k-points) on 16 vCPUs (AMD EPYC), summing to 25 s.", "r²SCAN relaxation, 2 runs (10 atoms): 15 s (588 k-points, 6 steps) and 22 s (240 k-points, 12 steps) on 16 vCPUs (AMD EPYC).", "r²SCAN single point with band energies (10 atoms, 336 k-points, bands at 396 k-points): 13 s on 16 vCPUs (AMD EPYC).", "Together these used 23 vCPU-minutes."]}}